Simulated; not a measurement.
{"formula": "GaAlAs2", "space_group": "P-4m2", "property": "a dopant's or impurity's charge states, levels and formation energy", "of": {"defect": "interstitial Co"}, "series": ["Guests between the atoms in GaAlAs2 (P-4m2)", "Co between the atoms in different crystals"], "results": {"r²SCAN": {"method": {"name": "r²SCAN supercell at one k-point, searched from several starting structures in PBEsol, corrected for its size, and set against HSE06's band edges, with the energies of the states that are stable or nearly so from a larger supercell of 96 atoms at four k-points", "program": "VASP 6.6.1 for the supercells and the alignment of the band edges, and our DFT code for the host's permittivities, gap in HSE06 and competing phases, with our own scripts for the search, the relaxations and the size correction", "known_error": "As it's run here, against 10 measured levels of interstitials (all in Si or Ge), this method was 0.08 eV off on average, or 7% of the gap (18% at worst), where guessing mid-gap is 27% off. Any that it didn't find in the gap (2) count as at its edge. That passed our mark. The tests of the method as it's run here weren't blind: the calculation, and our rules for which values count, were refined after results on those cases had been seen, though nothing was fitted to them. Formation energies were checked only for 8 interstitial 3d metals in Si, and were 0.43 eV (16%) from measured ones on average, and mostly too low.", "formation_energies": "They are VASP's, all lowered by 0.03 eV, which is our DFT code's difference from it on single points at a charge of +1, each with its own elements. That is because VASP's PAW files here are lighter."}, "values": {"host_band_gap_in_HSE06_eV": 1.85, "stable_charges": [1, 0, -1], "further_charges_may_be_stable": true, "transition_levels": [{"charges": "+1/0", "below_conduction_band_eV": 0.21}, {"charges": "0/-1", "above_valence_band_eV": 1.74, "below_conduction_band_eV": 0.11}], "formation_energy_with_fermi_level_at_valence_band_top_eV": {"+2": 1.34, "+1": 1.0, "0": 2.65, "-1": 4.38, "-2": 6.31, "-3": 8.91}, "formation_energy_with_fermi_level_in_mid_gap_eV": 1.93, "growth_for_these_energies": {"favours_the_defect": "most", "chemical_potentials_from_elements_at_0_K_eV": {"Co": -0.19}, "in_equilibrium_with": ["solid CoAs₂ from the Materials Project", "solid CoAl from the Materials Project", "solid AlAs from the Materials Project"]}, "unpaired_electrons": {"+1": 2, "0": 1, "-1": 0}}, "bader_charges": {"method": "Bader's partition of r²SCAN's density in our DFT code, on VASP's structures and spins, in units of e. They are usually much smaller than formal charges.", "by_the_cell's_charge": {"+1": {"guest": 0.28, "nearest_neighbours": [{"element": "Ga", "count": 2, "mean_charge": 0.73, "in_the_perfect_crystal": 0.78}, {"element": "Al", "count": 2, "mean_charge": 2.11, "in_the_perfect_crystal": 2.11}, {"element": "As", "count": 6, "mean_charge": -1.41, "in_the_perfect_crystal": -1.45}]}, "0": {"guest": 0.07, "nearest_neighbours": [{"element": "Ga", "count": 2, "mean_charge": 0.69, "in_the_perfect_crystal": 0.78}, {"element": "Al", "count": 1, "mean_charge": 2.11, "in_the_perfect_crystal": 2.11}, {"element": "As", "count": 3, "mean_charge": -1.43, "in_the_perfect_crystal": -1.45}]}, "−1": {"guest": -0.22, "nearest_neighbours": [{"element": "Ga", "count": 2, "mean_charge": 0.68, "in_the_perfect_crystal": 0.78}, {"element": "Al", "count": 1, "mean_charge": 2.11, "in_the_perfect_crystal": 2.11}, {"element": "As", "count": 3, "mean_charge": -1.45, "in_the_perfect_crystal": -1.45}]}}}, "second_code": {"method": "Our DFT code repeated the stable states in r²SCAN as single points on VASP's structures and spins, with its own PAW files and its own energies of the elements. It then searched each for a lower electronic state, with the spin free and the atoms held. The structures, the band edges, any change in a larger supercell and any hydrogen-like estimate are taken from the first calculation, so those aren't checked.", "levels_above_valence_band": {"(+1/0)": {"dft_eV": 1.67, "difference_as_percent_of_the_gap": 1.4}, "(0/−1)": {"VASP_eV": 1.74, "dft_eV": 1.78, "difference_as_percent_of_the_gap": 2.0}}, "formation_energy_from_the_elements_in_mid_gap": {"VASP_eV": 1.76, "dft_eV": 1.74, "difference_as_percent": -1.5}, "search_by_charge": {"+1": "It found no state more than 0.05 eV lower.", "0": "It found no state more than 0.05 eV lower.", "−1": "It found no state more than 0.05 eV lower."}}, "g0w0": {"method": "Our DFT code ran G₀W₀ from r²SCAN, without spin–orbit coupling, on the host's own cell, with a k-mesh of 4×4×3, and on the defect's closed shells, with the supercell's 48 sites and one k-point. A closed shell's quasiparticle gives the level with the atoms held, and our own code corrects that for the cell's size, taking its charge as a point. VASP's energy of the relaxation that follows is added where an electron leaves, and subtracted where one arrives. A level that takes several electrons at once is the mean of its steps. These levels weren't converged in the cell's size or checked against measurements, and a d or f level can depend strongly on the functional from which G₀W₀ starts.", "host's_gap_eV": 2.04, "levels": {"(0/−1)": {"r²SCAN's_level_as_percent_of_HSE06's_gap": 94, "G₀W₀'s_level_above_its_valence_band_eV": 1.83, "as_percent_of_its_gap": 90, "steps": [{"from_charge": -1, "to_charge": 0, "G₀W₀'s_level_with_the_atoms_held_eV": 1.71, "r²SCAN's_relaxation_energy_eV": 0.24, "change_in_a_larger_supercell_eV": -0.12}]}}}}, "HSE06": {"method": {"name": "HSE06 supercell at one k-point, with the atoms relaxed from where r²SCAN left them after a search in PBEsol, and corrected for its size, with r²SCAN's changes of energy in a larger supercell of 96 atoms at four k-points", "program": "Our DFT code, after the semilocal runs in VASP 6.6.1, with our own scripts for the search, the relaxations and the size correction", "known_error": "As it's run here, against 9 measured levels of interstitials (all in Si or Ge), this method was 0.13 eV off on average, or 12% of the gap (28% at worst), where guessing mid-gap is 26% off. Any that it didn't find in the gap (2) count as at its edge. That missed our pass mark, since it lacked over a fifth of the levels. It gave no value for 1 more. The tests of the method as it's run here weren't blind: the calculation, and our rules for which values count, were refined after results on those cases had been seen, though nothing was fitted to them."}, "values": {"host_band_gap_eV": 1.85, "stable_charges": [1, 0], "further_charges_may_be_stable": true, "transition_levels": [{"charges": "+1/0", "above_valence_band_eV": null, "below_conduction_band_eV": null}]}}, "DD-RSH-CAM": {"method": {"name": "DD-RSH-CAM supercell at one k-point, with the atoms relaxed from where r²SCAN left them after a search in PBEsol, and corrected for its size, with r²SCAN's changes of energy in a larger supercell of 96 atoms at four k-points", "program": "Our DFT code, after the semilocal runs in VASP 6.6.1, with our own scripts for the search, the relaxations and the size correction", "known_error": "As it's run here, against 9 measured levels of interstitials (all in Si or Ge), this method was 0.23 eV off on average, or 20% of the gap (54% at worst), and mostly too high, where guessing mid-gap is 26% off. Any that it didn't find in the gap (2) count as at its edge. That missed our pass mark, since it lacked over a fifth of the levels. It gave no value for 1 more. The tests of the method as it's run here weren't blind: the calculation, and our rules for which values count, were refined after results on those cases had been seen, though nothing was fitted to them."}, "values": {"host_band_gap_eV": 2.01, "stable_charges": [2, 1, 0], "further_charges_may_be_stable": true, "transition_levels": [{"charges": "+2/+1", "above_valence_band_eV": 0.43, "below_conduction_band_eV": 1.58}, {"charges": "+1/0", "above_valence_band_eV": null, "below_conduction_band_eV": null}], "capture_of_a_carrier": {"charge_before": 2, "captures": "electron", "zero_phonon_line_eV": 1.58, "relaxation_energy_eV": 0.55, "mean_phonon_energy_meV": null, "huang_rhys_factor": null, "classical_barrier_to_nonradiative_capture_eV": null, "emission_peak_if_radiative_eV": 1.03, "emission_width_at_300_K_eV": null}}}}, "formation_energy_from_the_elements_in_mid_gap": {"about": "The guest comes from its element at 0 K, and any atom that it replaces returns to its own, so no compound limits their chemical potentials. The Fermi level is in the middle of HSE06's gap, and each method has its own lowest charge there. The elements have r²SCAN's structures and magnetic orders in each method, but for weak moments and moves worth under 0.05 eV, and any change that r²SCAN found in a larger supercell is added in each. Unless it's noted otherwise, the r²SCAN and rev-vdW-DF2 values are VASP's, shifted by our DFT code's difference from it on single points in r²SCAN. The HSE06 value comes from the same code and supercells as its levels, with no dispersion forces. The rev-vdW-DF2 value comes from single points in VASP on r²SCAN's structures and spins, at each charge within 0.5 eV of the lowest in r²SCAN. HSE06's and rev-vdW-DF2's formation energies haven't been checked against measurements.", "r²SCAN": {"program": "VASP, shifted towards our DFT code", "charge": 1, "energy_eV": 1.74}, "HSE06": {"no_value": "It isn't settled in this method."}, "rev-vdW-DF2": {"program": "VASP, shifted towards our DFT code", "charge": 1, "energy_eV": 2.12}, "agreement": {"on_the_sign": "they agree", "spread_eV": 0.38, "spread_as_percent_of_the_mean_size": 20}}, "explaining_quantities": {"about": "These are for the first supercell, and the charges that came out stable, except those whose energy is only an estimate. Each functional relaxes from the last one's structure, and stops once it's predicted to gain under 8 meV more (16 in r²SCAN, after its first step), so distances may be a few hundredths of an Å off its own minimum, or still the last one's. One k-point can split bonds that should be equal, by as much as 6% for a soft centre in a narrow gap, and so a splitting of that size doesn't show a real distortion. A guest's move off its site may be false too. Orbitals are Kohn–Sham ones at the supercell's one k-point, which misses the band edges, and count from that functional's own valence-band top with no correction for the cell's charge, so they aren't transition levels. The nearest atoms needn't all be bonded.", "host_band_edges_on_r²SCAN's_structure_with_the_mean_potentials_aligned": {"r²SCAN": {"valence_band_top_eV": 0.0, "conduction_band_bottom_eV": 1.45}, "HSE06": {"valence_band_top_eV": -0.2, "conduction_band_bottom_eV": 1.65}}, "host_static_permittivity_in_r²SCAN_principal_values": [11.8, 11.8, 11.8], "r²SCAN": {"moments_and_shares": "within VASP's atomic spheres", "by_charge": {"+1": {"nearest_atoms_Å": {"Ga": [2.53, 2.57], "Al": [2.54, 2.56], "As": [2.79, 2.79, 2.8, 2.83, 2.84, 2.87]}, "largest_move_of_a_host_atom_Å": 0.11, "the_cell's_moment_μB": 2, "moment_on_the_guest_μB": 1.81, "highest_filled_orbital": {"eV": -0.16, "percent_on_the_guest": 4}, "lowest_empty_orbital": {"eV": 1.74, "percent_on_the_guest": 26}}, "0": {"nearest_atoms_Å": {"As": [2.39, 2.42, 2.46], "Ga": [2.41, 2.42], "Al": [2.55]}, "largest_move_of_a_host_atom_Å": 0.16, "the_cell's_moment_μB": 1, "moment_on_the_guest_μB": 1.21, "highest_filled_orbital": {"eV": 0.85, "percent_on_the_guest": 61}, "lowest_empty_orbital": {"eV": 1.77, "percent_on_the_guest": 83}}, "-1": {"no_atom_moved_in_this_functional": true, "nearest_atoms_Å": {"As": [2.36, 2.38, 2.39], "Ga": [2.37, 2.37], "Al": [2.46]}, "largest_move_of_a_host_atom_Å": 0.11, "the_cell's_moment_μB": 0, "highest_filled_orbital": {"eV": 1.05, "percent_on_the_guest": 84}, "lowest_empty_orbital": {"eV": 2.19, "percent_on_the_guest": 12}}}}, "HSE06": {"moments_and_shares": "Hirshfeld's and Voronoi's, in our DFT code", "by_charge": {"+1": {"is_settled": false, "nearest_atoms_Å": {"Ga": [2.55, 2.59], "Al": [2.56, 2.57], "As": [2.79, 2.8, 2.8, 2.83, 2.84, 2.86]}, "largest_move_of_a_host_atom_Å": 0.12, "the_cell's_moment_μB": 2, "moment_on_the_guest_μB": 1.85, "highest_filled_orbital": {"eV": -0.21, "percent_on_the_guest": 1}, "lowest_empty_orbital": {"eV": 2.15, "percent_on_the_guest": 14}}}}, "DD-RSH-CAM": {"moments_and_shares": "Hirshfeld's and Voronoi's, in our DFT code", "by_charge": {"+2": {"nearest_atoms_Å": {"As": [2.49, 2.5, 2.51, 2.54], "Ga": [2.9, 2.98], "Al": [2.91, 2.91, 2.93, 2.94]}, "largest_move_of_a_host_atom_Å": 0.15, "the_cell's_moment_μB": 3, "moment_on_the_guest_μB": 2.71, "highest_filled_orbital": {"eV": -0.24, "percent_on_the_guest": 1}, "lowest_empty_orbital": {"eV": 2.11, "percent_on_the_guest": 13}}, "+1": {"nearest_atoms_Å": {"Ga": [2.57, 2.6], "Al": [2.57, 2.58], "As": [2.8, 2.8, 2.8, 2.83, 2.84, 2.86]}, "largest_move_of_a_host_atom_Å": 0.12, "the_cell's_moment_μB": 2, "moment_on_the_guest_μB": 1.96, "highest_filled_orbital": {"eV": -0.22, "percent_on_the_guest": 1}, "lowest_empty_orbital": {"eV": 2.26, "percent_on_the_guest": 13}}}}}, "structure": {"host": {"relaxed_in": "r²SCAN", "relaxed_by": "our DFT code", "cell": {"a": 4.014, "c": 5.669}, "sites": [["Ga", "1a", 0, 0, 0], ["Al", "1c", 0.5, 0.5, 0.5], ["As", "2g", 0, 0.5, 0.2507]], "starting_structure": "an ordered model of a disordered alloy, made by putting other elements into a structure from the Materials Project or the Crystallography Open Database and relaxing it with the learned potential PET-OMat"}, "defect_in_r²SCAN": {"supercell_vectors_Å": [[-4.014, -8.028, -5.669], [4.014, -8.028, 5.669], [-8.028, 4.014, 5.669]], "the_16_nearest_atoms_from_the_guest_by_charge_Å": {"+1": [["Ga", -2.05, 0.01, -1.49], ["Al", 0.03, -2.07, 1.47], ["Al", 0.04, 2.09, 1.47], ["Ga", 2.09, 0.0, -1.5], ["As", -1.96, -1.98, 0.01], ["As", 0.03, 0.01, 2.79], ["As", -1.95, 2.01, 0.0], ["As", 2.01, -2.0, -0.01], ["As", 2.01, 2.0, -0.02], ["As", 0.02, 0.01, -2.87], ["Ga", -1.96, -4.0, -1.42], ["Al", -3.99, 1.99, 1.4], ["Ga", -2.0, 0.0, 4.23], ["Al", -3.99, -1.99, 1.42], ["Ga", -1.95, 4.03, -1.43], ["Ga", 2.06, 0.01, 4.23]], "0": [["As", -1.15, -0.02, 2.1], ["Ga", -1.15, 2.04, 0.57], ["Ga", -1.13, -2.06, 0.57], ["As", 0.98, 2.0, -0.95], ["As", 1.0, -2.05, -0.93], ["Al", 0.97, -0.03, -2.36], ["As", 2.87, -0.02, 1.93], ["Al", 0.9, -0.01, 3.41], ["Ga", 2.95, 2.0, 0.51], ["Ga", 2.96, -2.04, 0.53], ["As", -3.12, 1.99, -0.9], ["As", -3.12, -2.04, -0.89], ["Al", -3.08, -0.03, -2.29], ["As", -1.09, -0.03, -3.72], ["As", -1.07, 4.01, 1.96], ["As", -1.09, -4.04, 1.97]], "-1": [["As", -1.21, -0.03, 2.03], ["Ga", -1.25, 1.95, 0.47], ["Ga", -1.22, -1.99, 0.45], ["As", 0.9, 2.0, -0.91], ["As", 0.93, -2.0, -0.92], ["Al", 0.78, 0.0, -2.34], ["Al", 0.84, 0.0, 3.33], ["As", 2.85, 0.0, 1.92], ["Ga", 2.88, 2.02, 0.51], ["Ga", 2.9, -2.02, 0.53], ["Al", -3.15, -0.01, -2.32], ["As", -3.23, -2.04, -0.95], ["As", -3.25, 2.03, -0.95], ["As", -1.19, -0.01, -3.79], ["As", -1.18, 3.96, 1.88], ["As", -1.17, -3.98, 1.87]]}}}, "notes": {"on all the methods": ["Charges from +3 to −3 were calculated, in a supercell of 48 atoms whose images lie 10.6 Å apart. There, at one mean-value k-point, away from Γ, VASP relaxed 138 defect structures with PBEsol, and then, with r²SCAN, the best at each charge that the defect held. A relaxation stops, often at its first step in the second functional, once it is predicted to gain under 4 meV more in the first or 8 meV in the second (16 after its first step), and that gain is counted. One that runs out of steps may have up to 50 meV left. The size correction (after Kumagai and Oba) uses a static permittivity of 11.8. Of the structures in PBEsol, 60 began from random places, at charges of +2, +1, 0, −1 and −2, and seven of these came to no usable end. Where PBEsol left other forms near the best there, the lowest few were relaxed in r²SCAN too. Last, nine in PBEsol began from the best structure of a nearby charge. That stage, with its finds carried to nearby charges, lowered the first supercell's own state by 0.41 eV at +1, 0.27 eV at 0, 0.14 eV at −1 and 0.14 eV at −2.", "Only its likeliest places and some random ones were calculated, so a lower one may have been missed.", "A guest that takes a host atom's site, and leaves that atom between the others, can count as this defect too, but the search often misses such forms. The values aren't compared with those of the two as separate defects, which may cost less.", "Only the nearest neighbours are listed, so longer bonds may be left out.", "Every value leaves out spin–orbit coupling, which in r²SCAN narrows the host's gap by 0.10 eV (7%).", "The host was relaxed with its symmetry kept. On a coarser k-mesh that both codes took, VASP's gap with the supercell's PAW files differs from our DFT code's in HSE06 by −0.003 eV (−0.2%), and in DD-RSH-CAM by −0.003 eV (−0.2%).", "DD-RSH-CAM's share of exact exchange comes from the electronic permittivity in r²SCAN, and wasn't made self-consistent. Fitted to the screening in the random-phase approximation on r²SCAN's bands, its inverse range is 1.20 Å⁻¹.", "The search can still miss a lower structure. In 91 settled defects of a random sample, twelve further random starting structures at each charge that they held lowered the least energy at some Fermi level by over 0.1 eV in 11, in r²SCAN's first supercell. The median of those falls was 0.4 eV (17% of the gap), and the largest 1.9 eV. Counting unstable charges too, 27 of 424 states fell by over 0.1 eV. This record's values include no such further random structures.", "At a charge of +1, 0, −1 and −2, the stage with random starts replaced the search's earlier state, for a gain of under 0.5 eV. That earlier state didn't go on to any larger supercell or hybrid, where it could be the lower. ", "To scale any error here, 0.1 eV is 5.4% of this crystal's gap in HSE06. The tests and other runs of ours that the methods' notes cite mostly used earlier builds of the programs."], "on r²SCAN": ["Aligned by the mean electrostatic potential, HSE06's valence-band top lies 0.20 eV below r²SCAN's, and its conduction-band bottom 0.19 eV above r²SCAN's, whose gap is 1.45 eV with the supercell's settings. Unless it is said below, a deep level stays put while those edges move, so its depth changes by that edge's shift.", "With r²SCAN, VASP also relaxed the states that are stable or nearly so in a larger supercell, of 96 atoms whose images lie 13.9 Å apart, and corrected them likewise. That changed their energies by +0.01 eV at +1, +0.20 eV at 0, +0.08 eV at −1 and −0.04 eV at −2. In that cell they and the perfect crystal were last relaxed with four k-points in place of one, which by itself changed their energies by up to 0.11 eV. The results include those changes, while the structures and the relaxation that follows a capture are the first cell's. Any other charge takes the change of the nearest one that was repeated. Counting from the valence-band top, the first cell alone gave (+1/0) at 1.45 eV. A still larger cell might move (+1/0) and (0/−1) by up to as much again, either way.", "At a charge of +1, with two unpaired electrons and 93% of the atoms' spin on one Co, it has 2 Ga at 2.53 to 2.57 Å, 2 Al at 2.55 Å and 6 As at 2.79 to 2.87 Å. At a charge of 0, with one unpaired electron and 90% of the atoms' spin on one Co, it has 3 As at 2.39 to 2.46 Å, 2 Ga at 2.41 Å and 1 Al at 2.55 Å. At a charge of −1, it has 3 As at 2.36 to 2.39 Å, 2 Ga at 2.37 Å and 1 Al at 2.46 Å.", "These energies put the crystal 4 meV per atom above its competing phases of other formulas, which is within the functional's error, so it is taken as level with them, which narrows the chemical potentials' range or fixes them. From its element at 0 K, whatever else that would form, it costs 0.19 eV less.", "Its luminescence isn't settled, since in one parabola the forces would account for under half of the relaxation within the cell (as where a bond forms or breaks, or more rarely where one k-point sets the two states' unlike orientations apart in energy). The atoms then move, by 11.1 amu^½ Å in mass-weighted distance. Any error in HSE06's gap passes into these energies.", "Where Co has a partly filled d or f shell, its levels are less sure, since r²SCAN misplaces such a shell. At a charge of +3 a state with two unpaired electrons lay lowest in PBEsol, but had some of its charge in a band. So the one that was kept, with four unpaired electrons, may be an excited state, and that charge more stable than it seems.", "With the Fermi level at the valence-band top, the formation energy is 2.08 eV at a charge of +3. By these runs that charge is never stable, and in a larger cell the defect may not keep it.", "At a charge of −2 and −3, where it isn't stable, the last carriers may be the band's own, which only so small a cell holds near the defect. The level (0/−1) lies inside r²SCAN's own conduction band, and would leave the gap if it moved with that edge to HSE06's. The level (0/−1) lies so near the conduction-band bottom that the charge −1 may not be stable. The charge 0 is stable by only 0.05 eV, which is within this method's error, so it may not be stable at all.", "The chemical potentials rest on energies at 0 K in r²SCAN, by our DFT code, of the elements, the host and any competing phases, each relaxed within its symmetry and searched for lower magnetic states in small cells. Those phases were picked from lists of known and predicted crystals by earlier calculations and learned potentials' estimates, so one may have been missed. Unmeasured cells that seem to be only the host with a little of the guest weren't counted."], "on HSE06": ["Our DFT code then relaxed the perfect cell and eight of the defect's structures in HSE06, on the same lattice. The perfect cell's atoms hardly moved. The valence-band top and the gap of 1.85 eV are HSE06's by our DFT code for the crystal's own cell, whose atoms were relaxed likewise, but on a k-mesh and with its symmetry kept. That hardly changed the gap.", "At each structure's end our DFT code searched for a lower electronic state, with the net spin free. The atoms were held in that search, so it can miss a state that is lower only once they have moved. For the states that count it found none more than 0.03 eV lower.", "With r²SCAN, VASP also relaxed the states that are stable or nearly so in a larger supercell, of 96 atoms whose images lie 13.9 Å apart, and corrected them likewise. That changed their energies by +0.01 eV at +1, +0.20 eV at 0, +0.08 eV at −1 and −0.04 eV at −2. In that cell they and the perfect crystal were last relaxed with four k-points in place of one, which by itself changed their energies by up to 0.11 eV. HSE06 wasn't run in that cell, and its energies at those charges are given the same changes. A still larger cell might move a level by up to as much again, either way. Any other charge takes the change of the nearest one that was repeated.", "As the Fermi level rises through the gap, the defect's charge goes from +1 to 0. (+1/0) isn't settled: at a charge of 0, a further electron may well be held like the one before it, but this method can't show by how much. It isn't known whether the defect can turn negative.", "At a charge of +1, with two unpaired electrons and 92% of the atoms' spin on one Co, it has 2 Ga at 2.55 to 2.59 Å, 2 Al at 2.56 Å and 6 As at 2.79 to 2.86 Å.", "At a charge of −1 it can rearrange, but the best such structure that was found misses being stable by 0.70 eV where it comes nearest: it has 2 Ga at 2.37 Å, 3 As at 2.36 to 2.40 Å and 1 Al at 2.45 Å.", "In HSE06 some of the charge is in a band at a charge of +3, so that state is left out.", "The defect's own relaxation in HSE06 gained 0.03 eV at +2, 0.01 eV at +1, 0.02 eV at 0, 0.01 eV at −1, 0.03 eV at −2 and 0.03 eV at −3.", "Where Co has a partly filled d or f shell, its levels are less sure, since its starting structures and spins come from semilocal functionals, and a hybrid too can misplace such a shell.", "These further numbers aren't settled. By HSE06's own states, at +3, +2, +1, 0, −1, −2 and −3, (+1/0) lies 0.18 eV inside the conduction band."], "on DD-RSH-CAM": ["Our DFT code then relaxed the perfect cell and eight of the defect's structures in DD-RSH-CAM, on the same lattice. The perfect cell's atoms moved by up to 0.01 Å, which gained 0.01 eV, and the defect's structures were given the same moves beforehand. The valence-band top and the gap of 2.01 eV are DD-RSH-CAM's by our DFT code for the crystal's own cell, whose atoms were relaxed likewise, but on a k-mesh and with its symmetry kept. That narrowed the gap by 0.01 eV. DD-RSH-CAM's share of exact exchange falls from 100% at short range to 10% at long range, which is the inverse of the crystal's electronic permittivity, and is half way between at 0.4 Å.", "At each structure's end our DFT code searched for a lower electronic state, with the net spin free. The atoms were held in that search, so it can miss a state that is lower only once they have moved. At a charge of −1 the state that counts is that search's, with opposed moments and no net spin, and lies 1.85 eV below the state with no net spin from which the search began, which is part of its gain on relaxing. At a charge of −3 it found a state 0.89 eV lower, with a net moment of 2.0 μB, which isn't counted, since a carrier is in a band or a wide orbital there, which gains too much by exchange with itself in so small a cell.", "With r²SCAN, VASP also relaxed the states that are stable or nearly so in a larger supercell, of 96 atoms whose images lie 13.9 Å apart, and corrected them likewise. That changed their energies by +0.01 eV at +1, +0.20 eV at 0, +0.08 eV at −1 and −0.04 eV at −2. In that cell they and the perfect crystal were last relaxed with four k-points in place of one, which by itself changed their energies by up to 0.11 eV. DD-RSH-CAM wasn't run in that cell, and its energies at those charges are given the same changes. A still larger cell might move a level by up to as much again, either way. Any other charge takes the change of the nearest one that was repeated.", "As the Fermi level rises through the gap, the defect's charge goes from +2 to +1, then 0. (+2/+1) lies 0.43 eV above the valence-band top and 1.58 eV below the conduction-band bottom. (+1/0) isn't settled: at a charge of 0, a further electron may well be held like the one before it, but this method can't show by how much. It isn't known whether the defect can turn negative.", "That puts (+1/0) 0.21 eV and (0/−1) 0.11 eV below HSE06's conduction-band bottom.", "At a charge of +2, with three unpaired electrons and 90% of the atoms' spin on one Co, it has 4 As at 2.49 to 2.54 Å, 2 Ga at 2.90 to 2.98 Å and 4 Al at 2.91 to 2.94 Å. At a charge of +1, with two unpaired electrons and 97% of the atoms' spin on one Co, it has 2 Ga at 2.57 to 2.60 Å, 2 Al at 2.57 Å and 6 As at 2.80 to 2.86 Å.", "In DD-RSH-CAM some of the charge is in a band at a charge of +3, so that state is left out.", "The defect's own relaxation in DD-RSH-CAM gained 0.08 eV at +2, 0.02 eV at +1, 0.09 eV at 0, 1.92 eV at −1, 0.23 eV at −2 and 0.06 eV at −3.", "At a charge of +2 the defect can capture an electron from the conduction-band bottom, which frees 1.58 eV. The atoms then rearrange, by 18.5 amu^½ Å in mass-weighted distance, and give 0.55 eV to phonons, so the emission peaks at 1.03 eV. An atom moves by 1.5 Å or more, even to the nearest copy of the final structure. Any error in DD-RSH-CAM's gap passes into these energies. So this capture's relaxation probably includes a step from one well to another, which one pair of parabolas doesn't describe, and no phonon energy, Huang–Rhys factor, barrier or width is given. This isn't the light of a transition within Co's own d or f shells, which wasn't calculated. This hybrid's light, as it's calculated here, wasn't checked against measurement. This capture's relaxation rests on one k-point in the first supercell, and has no usable check on more. ", "Where Co has a partly filled d or f shell, its levels are less sure, since its starting structures and spins come from semilocal functionals, and a hybrid too can misplace such a shell.", "These further numbers aren't settled. By DD-RSH-CAM's own states, at +3, +2, +1, 0, −1, −2 and −3, (+1/0) lies 0.73 eV inside the conduction band. The energy of so spread an electron depends on the cell. At its one k-point, the perfect crystal's lowest empty level lies 0.54 eV above the conduction-band bottom, and the electron gains up to 0.19 eV by exchange with itself."]}, "run_times": ["HSE06 single point, with a search for lower states, in our DFT code (48 atoms): 212 s on 8 vCPUs (AMD EPYC).", "HSE06 relaxation, with a search for lower states, in our DFT code, 9 runs (48 to 49 atoms): 198 to 5,284 s each on 8 vCPUs (AMD EPYC, Intel Xeon).", "HSE06 band edges of the host in our DFT code, 2 runs (4 atoms): 8 to 16 s each on 16 vCPUs (Intel Xeon).", "HSE06 relaxation of the host's own cell in our DFT code (4 atoms): 9 s on 8 vCPUs (AMD EPYC).", "DD-RSH-CAM single point, with a search for lower states, in our DFT code, 2 runs (48 to 49 atoms): 738 to 1,820 s each on 8 vCPUs (AMD EPYC, Intel Xeon).", "DD-RSH-CAM relaxation, with a search for lower states, in our DFT code, 10 runs (48 to 49 atoms): 225 to 10,339 s each on 8 vCPUs (AMD EPYC, Intel Xeon).", "DD-RSH-CAM band edges of the host in our DFT code, 2 runs (4 atoms): 8 to 19 s each on 16 vCPUs (AMD EPYC, Intel Xeon).", "DD-RSH-CAM relaxation of the host's own cell in our DFT code (4 atoms): 11 s on 8 vCPUs (AMD EPYC).", "HSE06 single point of a reference in our DFT code (2 atoms): 239 s on 8 vCPUs (AMD EPYC).", "r²SCAN single point, with a search for lower states, in our DFT code, 4 runs (48 to 49 atoms): 42 to 240 s each on 8 vCPUs (AMD EPYC, Intel Xeon).", "r²SCAN single point of a reference in our DFT code (2 atoms): 28 s on 8 vCPUs (AMD EPYC).", "G₀W₀ of the host in our DFT code (4 atoms): 9 s on 16 vCPUs (AMD EPYC).", "G₀W₀ of a doped supercell in our DFT code (49 atoms): 49 s on 16 vCPUs (AMD EPYC)."]}